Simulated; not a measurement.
{"formula": "SrPdIn6", "space_group": "P4/mmm", "property": "electric field gradients and quadrupole couplings", "method": {"name": "r²SCAN", "program": "dft", "known_error": "In our tests on 74 crystals, 83 quadrupole couplings of various elements lay typically 10% from the measured ones, and within 25% four times in five, though small ones can be far off."}, "notes": ["The gradients are for atoms at rest. Vzz is the tensor's principal value of largest size. A coupling is the size of eQVzz/h, for the isotope's tabulated quadrupole moment Q (Stone, IAEA, INDC(NDS)-0833, 2021). A site's number counts its element's sites in the structure's order.", "Spin–orbit coupling is left out, which can move the gradients at and beside In. In our tests it moved some heavy elements' by next to nothing, and Bi's in Bi₂Se₃ by over half."], "caution": "Some of these results are doubtful; see the notes after them.", "values": {"sites": {"Sr": {"Vzz_1e21_V_per_m2": 2.8, "asymmetry": 0.0, "isotope": "87Sr", "quadrupole_coupling_size_MHz": 20.6, "highest_NQR_line_MHz": 3.44}, "Pd": {"Vzz_1e21_V_per_m2": null}, "In1": {"Vzz_1e21_V_per_m2": -2.0, "asymmetry": 0.0, "Vzz_axis": "along c (towards a neighbouring In)", "isotope": "115In", "quadrupole_coupling_size_MHz": 37.3, "highest_NQR_line_MHz": 6.21}, "In2": {"Vzz_1e21_V_per_m2": 8.55, "asymmetry": 0.2, "Vzz_axis": "at right angles to c", "isotope": "115In", "quadrupole_coupling_size_MHz": 160, "highest_NQR_line_MHz": 26.5}}}, "structure": {"cell": {"a": 4.744, "c": 9.228}, "sites": [["Sr", "1a", 0, 0, 0], ["Pd", "1b", 0, 0, 0.5], ["In", "2h", 0.5, 0.5, 0.1496], ["In", "4i", 0, 0.5, 0.3372]], "relaxed_in": "r²SCAN", "starting_structure": "a calculated one from the Alexandria database"}, "ground_state": {"method": "r²SCAN", "program": "dft", "energy_above_hull_meV_per_atom": 5, "magnetic_order": "none"}, "notes_on_the_results": {"notes": ["In 10²¹ V/m², Vzz comes out as +0.41 (asymmetry 0.00) at Pd. That isn't given as a value, since it changes much with the k-points.", "At In1, a coarser mesh of k-points changes the gradient by 6%.", "By Löwdin's projections, In1's p orbital along the axis of Vzz holds 0.75 electrons, and the two across it 0.76 each on average; In2's p orbital along the axis of Vzz holds 0.56 electrons, and the two across it 0.70 each on average. These counts move charge from anions to cations, so they compare only between sites with like neighbours, and to about 0.03 electron. In our tests an imbalance of under 0.2 electron followed the gradient poorly.", "At Sr, a coarser mesh of k-points may change the gradient by up to a quarter, or by 0.04 × 10²¹ V/m² where it is small."]}, "run_times": {"this_property": ["r²SCAN single point with electric field gradients (8 atoms, 1,960 k-points): 19 s on 16 vCPUs (AMD EPYC).", "r²SCAN single point with electric field gradients (8 atoms, 968 k-points): 27 s on 4 vCPUs (AMD EPYC).", "r²SCAN single point (8 atoms, 432 k-points): 21 s on 4 vCPUs (AMD EPYC).", "Together these used 8.3 vCPU-minutes."]}}